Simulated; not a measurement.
{"material": "Rh", "structure_type": "fcc", "space_group": "Fm-3m (225)", "method": "Plane-wave PAW DFT, on a perfect, fully ordered crystal. r²SCAN, PBEsol and RPBE each relaxed it at 0 K within its space group, and searched its primitive cell for a lower electronic or magnetic state. Each keeps its own lattice. The main method is r²SCAN, whose lattice and moments any further method takes, with no such search. Spin–orbit coupling is left out unless it's named. Each film or square line is a flawless single crystal at 295 K, with the bulk's bands, and with walls that are assumed to scatter every electron diffusely. Grain boundaries, liners, surface states and confinement are left out, so the narrowest widths only show that model's limit. It's solved in the relaxation-time approximation, in which each state takes the transport time of the nearest patch of the Fermi surface in the bulk's full Boltzmann solution for scattering by phonons. A mean is over 192 evenly spread orientations, as for long grains in series.", "lab_check": "This model passed its lab check on elemental metals' films. With diffuse faces the main method differed from 16 measured rises in resistivity of thin single-crystal films, of 6 elemental metals and nearly all from one laboratory, by 39% on average (12 too low), where our limit for passing is 50%, and gave about half of the one magnet's. It differed from 12 less certain values by a factor of 1.5 on average. An earlier study of this model missed a stricter limit on more films. Lines are unchecked. No compound has a firm check.", "conventional_cell_by_method": {"r²SCAN": {"a_A": 3.8006}, "PBEsol": {"a_A": 3.7803}, "RPBE": {"a_A": 3.8538}}, "primitive_cell_in_r²SCAN": {"vectors_A": [[0.0, 1.9003, 1.9003], [1.9003, 0.0, 1.9003], [1.9003, 1.9003, 0.0]], "fractional_sites": [["Rh", 0.0, 0.0, 0.0]]}, "largest_difference_from_a_fuller_solution_on_the_Cartesian_axes_at_5_to_20_nm_percent": {"r²SCAN": 1.1, "PBEsol": 0.9, "RPBE": 0.9, "r²SCAN with spin–orbit coupling": 0.9}, "widths_nm": [2, 3, 4, 5, 7, 10, 15, 20, 30, 50], "mean_resistivity_uohm_cm": {"r²SCAN": {"bulk": 4.5, "film": [11.8, 9.55, 8.36, 7.61, 6.73, 6.05, 5.51, 5.24, 4.97, 4.77], "line": [20.2, 15.0, 12.4, 10.8, 8.96, 7.57, 6.5, 5.96, 5.44, 5.05]}, "PBEsol": {"bulk": 4.1, "film": [11.3, 9.08, 7.92, 7.19, 6.32, 5.65, 5.11, 4.84, 4.58, 4.37], "line": [19.7, 14.6, 11.9, 10.4, 8.54, 7.17, 6.1, 5.56, 5.05, 4.65]}, "RPBE": {"bulk": 4.96, "film": [12.5, 10.2, 8.93, 8.16, 7.25, 6.54, 5.99, 5.71, 5.44, 5.24], "line": [21.1, 15.7, 13.0, 11.4, 9.52, 8.1, 7.0, 6.45, 5.92, 5.52]}, "r²SCAN with spin–orbit coupling": {"bulk": 4.78, "film": [12.3, 9.97, 8.75, 7.98, 7.07, 6.37, 5.82, 5.54, 5.27, 5.07], "line": [20.9, 15.6, 12.9, 11.2, 9.35, 7.93, 6.82, 6.28, 5.75, 5.35]}}, "least_and_most_of_the_orientations_tried_in_r²SCAN_uohm_cm": {"film": {"5 nm": [6.73, 8.61], "10 nm": [5.66, 6.48], "20 nm": [5.06, 5.42]}, "line": {"5 nm": [9.89, 12.5], "10 nm": [7.23, 8.36], "20 nm": [5.82, 6.32]}}, "by_top_face_in_r²SCAN_uohm_cm": {"(001), with the current along [110]": {"film": {"5 nm": 8.14, "10 nm": 6.33, "20 nm": 5.37}, "line": {"5 nm": 9.96, "10 nm": 7.27, "20 nm": 5.86}}, "(001), with the current at right angles to [110]": {"film": {"5 nm": 8.14, "10 nm": 6.33, "20 nm": 5.37}, "line": {"5 nm": 9.97, "10 nm": 7.27, "20 nm": 5.87}}, "(110), with the current along [1-10]": {"film": {"5 nm": 6.84, "10 nm": 5.67, "20 nm": 5.06}, "line": {"5 nm": 9.97, "10 nm": 7.27, "20 nm": 5.87}}, "(110), with the current at right angles to [1-10]": {"film": {"5 nm": 8.61, "10 nm": 6.48, "20 nm": 5.42}, "line": {"5 nm": 12.5, "10 nm": 8.36, "20 nm": 6.32}}, "(111), with the current along [10-1]": {"film": {"5 nm": 6.87, "10 nm": 5.73, "20 nm": 5.11}, "line": {"5 nm": 9.97, "10 nm": 7.26, "20 nm": 5.85}}, "(111), with the current at right angles to [10-1]": {"film": {"5 nm": 6.87, "10 nm": 5.73, "20 nm": 5.11}, "line": {"5 nm": 10.8, "10 nm": 7.52, "20 nm": 5.92}}}, "mean_resistivity_of_a_10_nm_line": {"range_across_methods_as_percent_of_their_mean": 12.0, "over_copper's_in_the_same_functional": {"r²SCAN": 0.932, "PBEsol": 0.893, "RPBE": 0.933, "r²SCAN with spin–orbit coupling": 0.976}}, "mean_resistivity_of_a_5_nm_line": {"range_across_methods_as_percent_of_their_mean": 9.5, "over_copper's_in_the_same_functional": {"r²SCAN": 0.744, "PBEsol": 0.722, "RPBE": 0.739, "r²SCAN with spin–orbit coupling": 0.774}}, "run_times": ["r²SCAN relaxation of the crystal, with a search for lower electronic states, in the DFT code (1 atoms): 16 s on 16 vCPUs (AMD EPYC).", "PBEsol relaxation of the crystal, with a search for lower electronic states, in the DFT code (1 atoms): 15 s on 16 vCPUs (AMD EPYC).", "RPBE relaxation of the crystal, with a search for lower electronic states, in the DFT code (1 atoms): 12 s on 16 vCPUs (AMD EPYC).", "r²SCAN phonons and phonon-limited resistivity, in the DFT code (1 atoms): 100 s on 32 vCPUs (AMD EPYC).", "PBEsol phonons and phonon-limited resistivity, in the DFT code (1 atoms): 74 s on 32 vCPUs (AMD EPYC).", "RPBE phonons and phonon-limited resistivity, in the DFT code (1 atoms): 74 s on 32 vCPUs (AMD EPYC).", "r²SCAN with spin–orbit coupling phonons and phonon-limited resistivity, in the DFT code (1 atoms): 268 s on 32 vCPUs (AMD EPYC)."]}